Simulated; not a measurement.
{"material": "amorphous Ti₀.₈Ta₀.₂O₂.₁ on 4H-SiC", "family": "amorphous insulators on GaN and silicon carbide", "design": {"channel": "4H-SiC", "host": "Ti", "guest": "Ta", "share": 0.2, "nitrogen": 0}, "what": "one periodic stack of amorphous Ti₀.₈Ta₀.₂O₂.₁ and 4H-SiC(0001), with two interfaces", "formula": "Ta6Ti24C120H24O75Si120", "method": "Quenched from the melt with the learned potential PET-MAD, and partly relaxed in r²SCAN with the channel's inner planes held. The barriers use this stack's line-up, HSE06 edges for the channel, and dielectric-dependent PBE0 edges for the vibrating glass. The channel is two mirrored halves, whose backs are capped with hydrogen and face each other across a gap.", "check_against_measurements": {"summary": "Barriers for holes were compared with 18 photoemission values from three groups, mostly of simple oxides on GaN. A change of insulator within one group's values was 0.63 eV off, against 1.03 eV for predicting no change, but among the metal oxides alone it was hardly better than predicting no change. Barriers for electrons failed the same check (1.6 eV off, no better than no change), and oxynitrides, the interface's own dipole and the other properties are unchecked.", "properties": {"barrier for holes": {"bar": "missed, with an error in a change of 0.63 eV, where 0.5 was allowed and predicting no change gives 1.03", "least_change_taken_as_resolved": "0.65 eV"}}, "failed": {"barrier for electrons": "an error in a change of 1.63 eV, against a bar of 0.50 and 1.60 for predicting no change"}}, "known_limit": "Against 12 measured cases on GaN and SiC, ten of this method's conduction edges were within about 0.8 eV, as often high as low. MgO's was about 3 eV too low, and that of an oxide of Al and Ti 1.5 eV too high. So a change in the barrier for electrons between insulators was no better than predicting none.", "caveats": ["By our own rule, a cell is partly crystallised if its cations' strongest Bragg peak is over half a perfect crystal's. Glassy ones have 0.15 to 0.4 of it, and some lie between.", "The hybrid's gaps of these glasses can miss those of real films by about 2 eV either way. Silica's is 9.9 eV against a measured 8.9 (Afanas'ev and Stesmans, 2000), and MgO's barriers on GaN are 2.3 eV for holes and 0.1 for electrons, against a measured 1.2 and 2.8 (Supardan and colleagues, 2019)."], "quench_ps": 13.8, "partly_crystallised": false, "strongest_bragg_peak_of_the_cations": 0.284, "barriers_ev": {"electrons": -0.243, "holes": 1.971}, "r2scan_gap_at_one_k_point_ev": 1.974, "largest_force_left_ev_angstrom": 0.96, "structure_from_learned_potential": {"lattice_angstrom": [[9.228, 5.328, 0.0], [-9.228, 5.328, 0.0], [0.0, 0.0, 44.789]], "sites_fractional": [["Si", 0.9948, 0.5001, 0.6131], ["Si", 0.1602, 0.8358, 0.6136], ["Si", 0.9991, 0.0028, 0.6106], ["Si", 0.1666, 0.3359, 0.6113], ["Si", 0.3301, 0.6645, 0.6127], ["Si", 0.3355, 0.1682, 0.6101], ["Si", 0.4973, 0.5027, 0.612], ["Si", 0.666, 0.837, 0.6127], ["Si", 0.4989, 0.0014, 0.6118], ["Si", 0.6649, 0.3342, 0.6114], ["Si", 0.8331, 0.6731, 0.6127], ["Si", 0.8321, 0.1696, 0.6118], ["C", 0.1635, 0.6684, 0.6], ["C", 0.3307, 0.9988, 0.5982], ["C", 0.1679, 0.1692, 0.5975], ["C", 0.3315, 0.5012, 0.5971], ["C", 0.4973, 0.8335, 0.5988], ["C", 0.5002, 0.3364, 0.5977], ["C", 0.6653, 0.6695, 0.5986], ["C", 0.832, 0.003, 0.598], ["C", 0.6651, 0.1674, 0.5973], ["C", 0.831, 0.5034, 0.5986], ["C", 0.9981, 0.8358, 0.5971], ["C", 0.9994, 0.3359, 0.5981], ["Si", 0.1658, 0.6669, 0.5566], ["Si", 0.3325, 0.9992, 0.5557], ["Si", 0.167, 0.1672, 0.5554], ["Si", 0.333, 0.5003, 0.5555], ["Si", 0.4994, 0.8331, 0.5561], ["Si", 0.5002, 0.3341, 0.5555], ["Si", 0.6665, 0.6673, 0.5561], ["Si", 0.8328, 0.0003, 0.5557], ["Si", 0.6665, 0.1666, 0.5555], ["Si", 0.8331, 0.5008, 0.5561], ["Si", 0.9997, 0.8334, 0.5555], ["Si", 0.9999, 0.334, 0.5558], ["C", 0.1667, 0.5, 0.5417], ["C", 0.3333, 0.8333, 0.5417], ["C", 0.1667, 1.0, 0.5417], ["C", 0.3333, 0.3333, 0.5417], ["C", 0.5, 0.6667, 0.5417], ["C", 0.5, 0.1667, 0.5417], ["C", 0.6667, 0.5, 0.5417], ["C", 0.8333, 0.8333, 0.5417], ["C", 0.6667, 1.0, 0.5417], ["C", 0.8333, 0.3333, 0.5417], ["C", 0.0, 0.6667, 0.5417], ["C", 0.0, 0.1667, 0.5417], ["Si", 0.1667, 0.5, 0.4994], ["Si", 0.3333, 0.8333, 0.4994], ["Si", 0.1667, 1.0, 0.4994], ["Si", 0.3333, 0.3333, 0.4994], ["Si", 0.5, 0.6667, 0.4994], ["Si", 0.5, 0.1667, 0.4994], ["Si", 0.6667, 0.5, 0.4994], ["Si", 0.8333, 0.8333, 0.4994], ["Si", 0.6667, 1.0, 0.4994], ["Si", 0.8333, 0.3333, 0.4994], ["Si", 0.0, 0.6667, 0.4994], ["Si", 0.0, 0.1667, 0.4994], ["C", 0.1667, 0.6667, 0.4853], ["C", 0.3333, 0.0, 0.4853], ["C", 0.1667, 0.1667, 0.4853], ["C", 0.3333, 0.5, 0.4853], ["C", 0.5, 0.8333, 0.4853], ["C", 0.5, 0.3333, 0.4853], ["C", 0.6667, 0.6667, 0.4853], ["C", 0.8333, 0.0, 0.4853], ["C", 0.6667, 0.1667, 0.4853], ["C", 0.8333, 0.5, 0.4853], ["C", 0.0, 0.8333, 0.4853], ["C", 0.0, 0.3333, 0.4853], ["Si", 0.1667, 0.6667, 0.4432], ["Si", 0.3333, 0.0, 0.4432], ["Si", 0.1667, 0.1667, 0.4432], ["Si", 0.3333, 0.5, 0.4432], ["Si", 0.5, 0.8333, 0.4432], ["Si", 0.5, 0.3333, 0.4432], ["Si", 0.6667, 0.6667, 0.4432], ["Si", 0.8333, 0.0, 0.4432], ["Si", 0.6667, 0.1667, 0.4432], ["Si", 0.8333, 0.5, 0.4432], ["Si", 0.0, 0.8333, 0.4432], ["Si", 0.0, 0.3333, 0.4432], ["C", 1.0, 0.5, 0.4293], ["C", 0.1667, 0.8333, 0.4293], ["C", 0.0, 0.0, 0.4293], ["C", 0.1667, 0.3333, 0.4293], ["C", 0.3333, 0.6667, 0.4293], ["C", 0.3333, 0.1667, 0.4293], ["C", 0.5, 0.5, 0.4293], ["C", 0.6667, 0.8333, 0.4293], ["C", 0.5, 1.0, 0.4293], ["C", 0.6667, 0.3333, 0.4293], ["C", 0.8333, 0.6667, 0.4293], ["C", 0.8333, 0.1667, 0.4293], ["Si", 1.0, 0.5, 0.387], ["Si", 0.1667, 0.8333, 0.387], ["Si", 0.0, 0.0, 0.387], ["Si", 0.1667, 0.3333, 0.387], ["Si", 0.3333, 0.6667, 0.387], ["Si", 0.3333, 0.1667, 0.387], ["Si", 0.5, 0.5, 0.387], ["Si", 0.6667, 0.8333, 0.387], ["Si", 0.5, 1.0, 0.387], ["Si", 0.6667, 0.3333, 0.387], ["Si", 0.8333, 0.6667, 0.387], ["Si", 0.8333, 0.1667, 0.387], ["C", 0.1667, 0.6667, 0.3729], ["C", 0.3333, 0.0, 0.3729], ["C", 0.1667, 0.1667, 0.3729], ["C", 0.3333, 0.5, 0.3729], ["C", 0.5, 0.8333, 0.3729], ["C", 0.5, 0.3333, 0.3729], ["C", 0.6667, 0.6667, 0.3729], ["C", 0.8333, 0.0, 0.3729], ["C", 0.6667, 0.1667, 0.3729], ["C", 0.8333, 0.5, 0.3729], ["C", 0.0, 0.8333, 0.3729], ["C", 0.0, 0.3333, 0.3729], ["H", 0.1667, 0.6667, 0.349], ["H", 0.3333, 0.0, 0.349], ["H", 0.1667, 0.1667, 0.349], ["H", 0.3333, 0.5, 0.349], ["H", 0.5, 0.8333, 0.349], ["H", 0.5, 0.3333, 0.349], ["H", 0.6667, 0.6667, 0.349], ["H", 0.8333, 0.0, 0.349], ["H", 0.6667, 0.1667, 0.349], ["H", 0.8333, 0.5, 0.349], ["H", 0.0, 0.8333, 0.349], ["H", 0.0, 0.3333, 0.349], ["Si", 0.9957, 0.5021, 0.9971], ["Si", 0.1717, 0.8385, 0.9998], ["Si", 0.0058, 0.0035, 0.9987], ["Si", 0.1696, 0.3419, 0.9991], ["Si", 0.3344, 0.6691, 0.0007], ["Si", 0.3399, 0.1737, 0.0005], ["Si", 0.5009, 0.5013, 0.0012], ["Si", 0.6703, 0.8349, 0.0015], ["Si", 0.5045, 0.003, 0.0004], ["Si", 0.6694, 0.3374, 0.0015], ["Si", 0.8357, 0.6707, 0.9994], ["Si", 0.8312, 0.1659, 0.9997], ["C", 0.1655, 0.6677, 0.0131], ["C", 0.3378, 0.0046, 0.014], ["C", 0.1699, 0.1727, 0.0129], ["C", 0.3347, 0.5037, 0.0147], ["C", 0.5022, 0.8351, 0.0144], ["C", 0.5026, 0.3365, 0.0153], ["C", 0.6688, 0.6683, 0.0142], ["C", 0.8382, 0.0024, 0.0139], ["C", 0.668, 0.1686, 0.0147], ["C", 0.8356, 0.5051, 0.0142], ["C", 0.0034, 0.8367, 0.0135], ["C", 0.9992, 0.3358, 0.0123], ["Si", 0.1657, 0.6663, 0.0556], ["Si", 0.3342, 0.0008, 0.0562], ["Si", 0.1669, 0.1678, 0.0557], ["Si", 0.3332, 0.5004, 0.0564], ["Si", 0.5002, 0.8335, 0.0564], ["Si", 0.5003, 0.3336, 0.0567], ["Si", 0.6672, 0.6668, 0.0563], ["Si", 0.8347, 0.0007, 0.0561], ["Si", 0.6668, 0.1668, 0.0564], ["Si", 0.8344, 0.5013, 0.056], ["Si", 0.0005, 0.8338, 0.0558], ["Si", 0.9997, 0.334, 0.0553], ["C", 0.1667, 0.5, 0.0701], ["C", 0.3333, 0.8333, 0.0701], ["C", 0.1667, 1.0, 0.0701], ["C", 0.3333, 0.3333, 0.0701], ["C", 0.5, 0.6667, 0.0701], ["C", 0.5, 0.1667, 0.0701], ["C", 0.6667, 0.5, 0.0701], ["C", 0.8333, 0.8333, 0.0701], ["C", 0.6667, 1.0, 0.0701], ["C", 0.8333, 0.3333, 0.0701], ["C", 0.0, 0.6667, 0.0701], ["C", 0.0, 0.1667, 0.0701], ["Si", 0.1667, 0.5, 0.1124], ["Si", 0.3333, 0.8333, 0.1124], ["Si", 0.1667, 1.0, 0.1124], ["Si", 0.3333, 0.3333, 0.1124], ["Si", 0.5, 0.6667, 0.1124], ["Si", 0.5, 0.1667, 0.1124], ["Si", 0.6667, 0.5, 0.1124], ["Si", 0.8333, 0.8333, 0.1124], ["Si", 0.6667, 1.0, 0.1124], ["Si", 0.8333, 0.3333, 0.1124], ["Si", 0.0, 0.6667, 0.1124], ["Si", 0.0, 0.1667, 0.1124], ["C", 0.1667, 0.6667, 0.1265], ["C", 0.3333, 0.0, 0.1265], ["C", 0.1667, 0.1667, 0.1265], ["C", 0.3333, 0.5, 0.1265], ["C", 0.5, 0.8333, 0.1265], ["C", 0.5, 0.3333, 0.1265], ["C", 0.6667, 0.6667, 0.1265], ["C", 0.8333, 0.0, 0.1265], ["C", 0.6667, 0.1667, 0.1265], ["C", 0.8333, 0.5, 0.1265], ["C", 0.0, 0.8333, 0.1265], ["C", 0.0, 0.3333, 0.1265], ["Si", 0.1667, 0.6667, 0.1687], ["Si", 0.3333, 0.0, 0.1687], ["Si", 0.1667, 0.1667, 0.1687], ["Si", 0.3333, 0.5, 0.1687], ["Si", 0.5, 0.8333, 0.1687], ["Si", 0.5, 0.3333, 0.1687], ["Si", 0.6667, 0.6667, 0.1687], ["Si", 0.8333, 0.0, 0.1687], ["Si", 0.6667, 0.1667, 0.1687], ["Si", 0.8333, 0.5, 0.1687], ["Si", 0.0, 0.8333, 0.1687], ["Si", 0.0, 0.3333, 0.1687], ["C", 1.0, 0.5, 0.1826], ["C", 0.1667, 0.8333, 0.1826], ["C", 0.0, 0.0, 0.1826], ["C", 0.1667, 0.3333, 0.1826], ["C", 0.3333, 0.6667, 0.1826], ["C", 0.3333, 0.1667, 0.1826], ["C", 0.5, 0.5, 0.1826], ["C", 0.6667, 0.8333, 0.1826], ["C", 0.5, 1.0, 0.1826], ["C", 0.6667, 0.3333, 0.1826], ["C", 0.8333, 0.6667, 0.1826], ["C", 0.8333, 0.1667, 0.1826], ["Si", 1.0, 0.5, 0.2249], ["Si", 0.1667, 0.8333, 0.2249], ["Si", 0.0, 0.0, 0.2249], ["Si", 0.1667, 0.3333, 0.2249], ["Si", 0.3333, 0.6667, 0.2249], ["Si", 0.3333, 0.1667, 0.2249], ["Si", 0.5, 0.5, 0.2249], ["Si", 0.6667, 0.8333, 0.2249], ["Si", 0.5, 1.0, 0.2249], ["Si", 0.6667, 0.3333, 0.2249], ["Si", 0.8333, 0.6667, 0.2249], ["Si", 0.8333, 0.1667, 0.2249], ["C", 0.1667, 0.6667, 0.2389], ["C", 0.3333, 0.0, 0.2389], ["C", 0.1667, 0.1667, 0.2389], ["C", 0.3333, 0.5, 0.2389], ["C", 0.5, 0.8333, 0.2389], ["C", 0.5, 0.3333, 0.2389], ["C", 0.6667, 0.6667, 0.2389], ["C", 0.8333, 0.0, 0.2389], ["C", 0.6667, 0.1667, 0.2389], ["C", 0.8333, 0.5, 0.2389], ["C", 0.0, 0.8333, 0.2389], ["C", 0.0, 0.3333, 0.2389], ["H", 0.1667, 0.6667, 0.2628], ["H", 0.3333, 0.0, 0.2628], ["H", 0.1667, 0.1667, 0.2628], ["H", 0.3333, 0.5, 0.2628], ["H", 0.5, 0.8333, 0.2628], ["H", 0.5, 0.3333, 0.2628], ["H", 0.6667, 0.6667, 0.2628], ["H", 0.8333, 0.0, 0.2628], ["H", 0.6667, 0.1667, 0.2628], ["H", 0.8333, 0.5, 0.2628], ["H", 0.0, 0.8333, 0.2628], ["H", 0.0, 0.3333, 0.2628], ["O", 0.9093, 0.3262, 0.7069], ["O", 0.46, 0.7497, 0.8657], ["O", 0.5876, 0.4005, 0.9173], ["Ti", 0.6713, 0.8546, 0.6895], ["O", 0.4744, 0.9923, 0.821], ["O", 0.7934, 0.0716, 0.9046], ["Ta", 0.6656, 0.7316, 0.8113], ["O", 0.3183, 0.2567, 0.8137], ["O", 0.0217, 0.7847, 0.7111], ["Ti", 0.7939, 0.4497, 0.9344], ["O", 0.189, 0.3391, 0.7567], ["Ti", 0.6414, 0.4353, 0.7637], ["O", 0.6574, 0.5703, 0.7925], ["O", 0.5796, 0.0293, 0.7581], ["Ti", 0.8589, 0.0568, 0.7803], ["O", 0.1227, 0.0366, 0.6939], ["O", 0.0443, 0.1199, 0.7953], ["O", 0.1745, 0.332, 0.6481], ["O", 0.8034, 0.1605, 0.8034], ["Ti", 0.3814, 0.8095, 0.8344], ["O", 0.5074, 0.6792, 0.6993], ["O", 0.6705, 0.8516, 0.6488], ["O", 0.7787, 0.8523, 0.7688], ["O", 0.8072, 0.3236, 0.9121], ["O", 0.3094, 0.9826, 0.9147], ["O", 0.2132, 0.6759, 0.9164], ["Ti", 0.8572, 0.7609, 0.7405], ["O", 0.2509, 0.2075, 0.9155], ["Ti", 0.3319, 0.8471, 0.9353], ["O", 0.8158, 0.9225, 0.8248], ["O", 0.628, 0.6489, 0.8509], ["O", 0.6197, 0.3109, 0.8167], ["O", 0.9493, 0.5114, 0.805], ["O", 0.4849, 0.5044, 0.6481], ["O", 0.4491, 0.3344, 0.756], ["O", 0.0488, 0.9093, 0.9082], ["Ti", 0.7177, 0.1655, 0.7321], ["O", 0.1824, 0.3721, 0.9626], ["Ti", 0.2055, 0.191, 0.6697], ["Ti", 0.4325, 0.172, 0.8229], ["O", 0.8026, 0.139, 0.9638], ["O", 0.8305, 0.1837, 0.6485], ["O", 0.9677, 0.4805, 0.6495], ["O", 0.3281, 0.6707, 0.964], ["O", 0.9794, 0.4984, 0.9606], ["O", 0.1574, 0.0512, 0.75], ["O", 0.3469, 0.1706, 0.6477], ["O", 0.7249, 0.5778, 0.7348], ["O", 0.498, 0.0128, 0.6486], ["O", 0.6596, 0.3197, 0.6481], ["Ti", 0.4051, 0.9438, 0.777], ["O", 0.6517, 0.2376, 0.699], ["O", 0.73, 0.3259, 0.7612], ["O", 0.2621, 0.8513, 0.7488], ["Ti", 0.8004, 0.3265, 0.8125], ["O", 0.327, 0.6436, 0.6489], ["Ta", 0.3594, 0.5272, 0.6779], ["Ti", 0.8295, 0.3252, 0.6709], ["O", 0.5003, 0.8674, 0.9173], ["O", 0.3475, 0.1841, 0.9638], ["O", 0.6794, 0.8422, 0.9647], ["O", 0.2472, 0.8156, 0.8597], ["O", 0.8477, 0.7003, 0.649], ["O", 0.0736, 0.5344, 0.7521], ["O", 0.4921, 0.49, 0.9654], ["Ti", 0.4286, 0.3613, 0.9337], ["O", 0.0816, 0.3885, 0.9044], ["O", 0.6753, 0.3418, 0.9657], ["O", 0.506, 0.7491, 0.8072], ["O", 0.9721, 0.7426, 0.7694], ["O", 0.3624, 0.0851, 0.7846], ["Ti", 0.0042, 0.0527, 0.8352], ["O", 0.0104, 0.0131, 0.6471], ["O", 0.0217, 0.0025, 0.9621], ["O", 0.0828, 0.9507, 0.8474], ["Ta", 0.6744, 0.977, 0.9381], ["O", 0.138, 0.8429, 0.6498], ["Ti", 0.1864, 0.0467, 0.9361], ["Ti", 0.1971, 0.9467, 0.7237], ["O", 0.3681, 0.0474, 0.7021], ["O", 0.8931, 0.1722, 0.7482], ["Ta", 0.906, 0.2551, 0.8853], ["Ti", 0.0756, 0.6556, 0.7801], ["Ti", 0.9898, 0.8478, 0.6725], ["O", 0.3685, 0.1141, 0.8607], ["O", 0.3243, 0.3346, 0.6933], ["Ti", 0.2145, 0.9505, 0.8746], ["O", 0.8276, 0.8432, 0.7028], ["O", 0.005, 0.1771, 0.862], ["O", 0.8436, 0.3161, 0.8525], ["O", 0.2022, 0.4896, 0.7037], ["Ta", 0.2242, 0.5152, 0.9311], ["Ti", 0.0748, 0.3905, 0.7328], ["Ti", 0.871, 0.7676, 0.9244], ["O", 0.2592, 0.7542, 0.8004], ["Ta", 0.2602, 0.2248, 0.7724], ["O", 0.6829, 0.0112, 0.7063], ["Ti", 0.4931, 0.1442, 0.6734], ["Ti", 0.5502, 0.6763, 0.8851], ["O", 0.5121, 0.99, 0.9635], ["O", 0.8619, 0.6155, 0.9087], ["O", 0.1947, 0.8604, 0.9635], ["O", 0.7139, 0.7846, 0.9091], ["O", 0.8354, 0.6759, 0.9628], ["O", 0.3912, 0.5247, 0.9121]]}, "structure_after_r2scan": {"lattice_angstrom": [[9.228, 5.328, 0.0], [-9.228, 5.328, 0.0], [0.0, 0.0, 44.789]], "sites_fractional": [["Si", 0.9962, 0.4971, 0.6129], ["Si", 0.1624, 0.8325, 0.6131], ["Si", 0.0005, 0.9991, 0.6109], ["Si", 0.1684, 0.332, 0.6114], ["Si", 0.3314, 0.6608, 0.6128], ["Si", 0.3361, 0.1647, 0.61], ["Si", 0.4993, 0.4994, 0.6115], ["Si", 0.6673, 0.8336, 0.6128], ["Si", 0.5001, 0.9985, 0.6113], ["Si", 0.6661, 0.3317, 0.6114], ["Si", 0.8351, 0.6701, 0.6123], ["Si", 0.8334, 0.1668, 0.6116], ["C", 0.1652, 0.6653, 0.5999], ["C", 0.3322, 0.9964, 0.5979], ["C", 0.1684, 0.1657, 0.5975], ["C", 0.3328, 0.4982, 0.5971], ["C", 0.4986, 0.8306, 0.599], ["C", 0.501, 0.3331, 0.5977], ["C", 0.6668, 0.6669, 0.5985], ["C", 0.8333, 0.0002, 0.5983], ["C", 0.6666, 0.1654, 0.5973], ["C", 0.8321, 0.5004, 0.5985], ["C", 0.9999, 0.8334, 0.5969], ["C", 0.0012, 0.3331, 0.5982], ["Si", 0.1662, 0.6663, 0.5565], ["Si", 0.3326, 0.9988, 0.5556], ["Si", 0.167, 0.1665, 0.5554], ["Si", 0.3331, 0.4997, 0.5555], ["Si", 0.4996, 0.8325, 0.5561], ["Si", 0.5004, 0.3335, 0.5555], ["Si", 0.6668, 0.6669, 0.556], ["Si", 0.833, 0.9998, 0.5558], ["Si", 0.6667, 0.1664, 0.5555], ["Si", 0.833, 0.5002, 0.556], ["Si", 1.0, 0.8332, 0.5554], ["Si", 0.0004, 0.3335, 0.5559], ["C", 0.1667, 0.5, 0.5417], ["C", 0.3333, 0.8333, 0.5417], ["C", 0.1667, 1.0, 0.5417], ["C", 0.3333, 0.3333, 0.5417], ["C", 0.5, 0.6667, 0.5417], ["C", 0.5, 0.1667, 0.5417], ["C", 0.6667, 0.5, 0.5417], ["C", 0.8333, 0.8333, 0.5417], ["C", 0.6667, 1.0, 0.5417], ["C", 0.8333, 0.3333, 0.5417], ["C", 0.0, 0.6667, 0.5417], ["C", 0.0, 0.1667, 0.5417], ["Si", 0.1667, 0.5, 0.4994], ["Si", 0.3333, 0.8333, 0.4994], ["Si", 0.1667, 1.0, 0.4994], ["Si", 0.3333, 0.3333, 0.4994], ["Si", 0.5, 0.6667, 0.4994], ["Si", 0.5, 0.1667, 0.4994], ["Si", 0.6667, 0.5, 0.4994], ["Si", 0.8333, 0.8333, 0.4994], ["Si", 0.6667, 1.0, 0.4994], ["Si", 0.8333, 0.3333, 0.4994], ["Si", 0.0, 0.6667, 0.4994], ["Si", 0.0, 0.1667, 0.4994], ["C", 0.1667, 0.6667, 0.4853], ["C", 0.3333, 0.0, 0.4853], ["C", 0.1667, 0.1667, 0.4853], ["C", 0.3333, 0.5, 0.4853], ["C", 0.5, 0.8333, 0.4853], ["C", 0.5, 0.3333, 0.4853], ["C", 0.6667, 0.6667, 0.4853], ["C", 0.8333, 0.0, 0.4853], ["C", 0.6667, 0.1667, 0.4853], ["C", 0.8333, 0.5, 0.4853], ["C", 0.0, 0.8333, 0.4853], ["C", 0.0, 0.3333, 0.4853], ["Si", 0.1667, 0.6667, 0.4432], ["Si", 0.3333, 0.0, 0.4432], ["Si", 0.1667, 0.1667, 0.4432], ["Si", 0.3333, 0.5, 0.4432], ["Si", 0.5, 0.8333, 0.4432], ["Si", 0.5, 0.3333, 0.4432], ["Si", 0.6667, 0.6667, 0.4432], ["Si", 0.8333, 0.0, 0.4432], ["Si", 0.6667, 0.1667, 0.4432], ["Si", 0.8333, 0.5, 0.4432], ["Si", 0.0, 0.8333, 0.4432], ["Si", 0.0, 0.3333, 0.4432], ["C", 1.0, 0.5, 0.4293], ["C", 0.1667, 0.8333, 0.4293], ["C", 0.0, 0.0, 0.4293], ["C", 0.1667, 0.3333, 0.4293], ["C", 0.3333, 0.6667, 0.4293], ["C", 0.3333, 0.1667, 0.4293], ["C", 0.5, 0.5, 0.4293], ["C", 0.6667, 0.8333, 0.4293], ["C", 0.5, 1.0, 0.4293], ["C", 0.6667, 0.3333, 0.4293], ["C", 0.8333, 0.6667, 0.4293], ["C", 0.8333, 0.1667, 0.4293], ["Si", 1.0, 0.5, 0.387], ["Si", 0.1667, 0.8333, 0.387], ["Si", 0.0, 0.0, 0.387], ["Si", 0.1667, 0.3333, 0.387], ["Si", 0.3333, 0.6667, 0.387], ["Si", 0.3333, 0.1667, 0.387], ["Si", 0.5, 0.5, 0.387], ["Si", 0.6667, 0.8333, 0.387], ["Si", 0.5, 1.0, 0.387], ["Si", 0.6667, 0.3333, 0.387], ["Si", 0.8333, 0.6667, 0.387], ["Si", 0.8333, 0.1667, 0.387], ["C", 0.1667, 0.6667, 0.3729], ["C", 0.3333, 0.0, 0.3729], ["C", 0.1667, 0.1667, 0.3729], ["C", 0.3333, 0.5, 0.3729], ["C", 0.5, 0.8333, 0.3729], ["C", 0.5, 0.3333, 0.3729], ["C", 0.6667, 0.6667, 0.3729], ["C", 0.8333, 0.0, 0.3729], ["C", 0.6667, 0.1667, 0.3729], ["C", 0.8333, 0.5, 0.3729], ["C", 0.0, 0.8333, 0.3729], ["C", 0.0, 0.3333, 0.3729], ["H", 0.1667, 0.6667, 0.349], ["H", 0.3333, 0.0, 0.349], ["H", 0.1667, 0.1667, 0.349], ["H", 0.3333, 0.5, 0.349], ["H", 0.5, 0.8333, 0.349], ["H", 0.5, 0.3333, 0.349], ["H", 0.6667, 0.6667, 0.349], ["H", 0.8333, 0.0, 0.349], ["H", 0.6667, 0.1667, 0.349], ["H", 0.8333, 0.5, 0.349], ["H", 0.0, 0.8333, 0.349], ["H", 0.0, 0.3333, 0.349], ["Si", 0.9987, 0.4979, 0.9988], ["Si", 0.1689, 0.8364, 0.9999], ["Si", 0.0036, 0.0027, 0.0], ["Si", 0.1684, 0.3371, 0.0002], ["Si", 0.3324, 0.6666, 0.0006], ["Si", 0.3347, 0.1687, 0.9999], ["Si", 0.4978, 0.4985, 0.9998], ["Si", 0.668, 0.8366, 0.9998], ["Si", 0.5003, 0.0019, 0.0008], ["Si", 0.6671, 0.3356, 0.0008], ["Si", 0.8342, 0.6696, 0.9999], ["Si", 0.8312, 0.1661, 0.0007], ["C", 0.1646, 0.6662, 0.0133], ["C", 0.3344, 0.0021, 0.0143], ["C", 0.1687, 0.1705, 0.0139], ["C", 0.3338, 0.5022, 0.0145], ["C", 0.5, 0.8338, 0.0138], ["C", 0.5008, 0.334, 0.0142], ["C", 0.666, 0.6682, 0.013], ["C", 0.835, 0.001, 0.0138], ["C", 0.6662, 0.1682, 0.0146], ["C", 0.8352, 0.5023, 0.0135], ["C", 0.0015, 0.8348, 0.0139], ["C", 0.9993, 0.3332, 0.0136], ["Si", 0.1656, 0.6661, 0.0558], ["Si", 0.3336, 0.0006, 0.0562], ["Si", 0.1671, 0.1676, 0.056], ["Si", 0.3333, 0.5003, 0.0563], ["Si", 0.4999, 0.8331, 0.0561], ["Si", 0.4998, 0.333, 0.0562], ["Si", 0.6663, 0.667, 0.0557], ["Si", 0.8337, 0.9999, 0.056], ["Si", 0.6662, 0.1668, 0.0564], ["Si", 0.8341, 0.5006, 0.0559], ["Si", 0.0004, 0.8335, 0.056], ["Si", 0.9998, 0.3332, 0.056], ["C", 0.1667, 0.5, 0.0701], ["C", 0.3333, 0.8333, 0.0701], ["C", 0.1667, 1.0, 0.0701], ["C", 0.3333, 0.3333, 0.0701], ["C", 0.5, 0.6667, 0.0701], ["C", 0.5, 0.1667, 0.0701], ["C", 0.6667, 0.5, 0.0701], ["C", 0.8333, 0.8333, 0.0701], ["C", 0.6667, 1.0, 0.0701], ["C", 0.8333, 0.3333, 0.0701], ["C", 0.0, 0.6667, 0.0701], ["C", 0.0, 0.1667, 0.0701], ["Si", 0.1667, 0.5, 0.1124], ["Si", 0.3333, 0.8333, 0.1124], ["Si", 0.1667, 1.0, 0.1124], ["Si", 0.3333, 0.3333, 0.1124], ["Si", 0.5, 0.6667, 0.1124], ["Si", 0.5, 0.1667, 0.1124], ["Si", 0.6667, 0.5, 0.1124], ["Si", 0.8333, 0.8333, 0.1124], ["Si", 0.6667, 1.0, 0.1124], ["Si", 0.8333, 0.3333, 0.1124], ["Si", 0.0, 0.6667, 0.1124], ["Si", 0.0, 0.1667, 0.1124], ["C", 0.1667, 0.6667, 0.1265], ["C", 0.3333, 0.0, 0.1265], ["C", 0.1667, 0.1667, 0.1265], ["C", 0.3333, 0.5, 0.1265], ["C", 0.5, 0.8333, 0.1265], ["C", 0.5, 0.3333, 0.1265], ["C", 0.6667, 0.6667, 0.1265], ["C", 0.8333, 0.0, 0.1265], ["C", 0.6667, 0.1667, 0.1265], ["C", 0.8333, 0.5, 0.1265], ["C", 0.0, 0.8333, 0.1265], ["C", 0.0, 0.3333, 0.1265], ["Si", 0.1667, 0.6667, 0.1687], ["Si", 0.3333, 0.0, 0.1687], ["Si", 0.1667, 0.1667, 0.1687], ["Si", 0.3333, 0.5, 0.1687], ["Si", 0.5, 0.8333, 0.1687], ["Si", 0.5, 0.3333, 0.1687], ["Si", 0.6667, 0.6667, 0.1687], ["Si", 0.8333, 0.0, 0.1687], ["Si", 0.6667, 0.1667, 0.1687], ["Si", 0.8333, 0.5, 0.1687], ["Si", 0.0, 0.8333, 0.1687], ["Si", 0.0, 0.3333, 0.1687], ["C", 1.0, 0.5, 0.1826], ["C", 0.1667, 0.8333, 0.1826], ["C", 0.0, 0.0, 0.1826], ["C", 0.1667, 0.3333, 0.1826], ["C", 0.3333, 0.6667, 0.1826], ["C", 0.3333, 0.1667, 0.1826], ["C", 0.5, 0.5, 0.1826], ["C", 0.6667, 0.8333, 0.1826], ["C", 0.5, 1.0, 0.1826], ["C", 0.6667, 0.3333, 0.1826], ["C", 0.8333, 0.6667, 0.1826], ["C", 0.8333, 0.1667, 0.1826], ["Si", 1.0, 0.5, 0.2249], ["Si", 0.1667, 0.8333, 0.2249], ["Si", 0.0, 0.0, 0.2249], ["Si", 0.1667, 0.3333, 0.2249], ["Si", 0.3333, 0.6667, 0.2249], ["Si", 0.3333, 0.1667, 0.2249], ["Si", 0.5, 0.5, 0.2249], ["Si", 0.6667, 0.8333, 0.2249], ["Si", 0.5, 1.0, 0.2249], ["Si", 0.6667, 0.3333, 0.2249], ["Si", 0.8333, 0.6667, 0.2249], ["Si", 0.8333, 0.1667, 0.2249], ["C", 0.1667, 0.6667, 0.2389], ["C", 0.3333, 0.0, 0.2389], ["C", 0.1667, 0.1667, 0.2389], ["C", 0.3333, 0.5, 0.2389], ["C", 0.5, 0.8333, 0.2389], ["C", 0.5, 0.3333, 0.2389], ["C", 0.6667, 0.6667, 0.2389], ["C", 0.8333, 0.0, 0.2389], ["C", 0.6667, 0.1667, 0.2389], ["C", 0.8333, 0.5, 0.2389], ["C", 0.0, 0.8333, 0.2389], ["C", 0.0, 0.3333, 0.2389], ["H", 0.1667, 0.6667, 0.2628], ["H", 0.3333, 0.0, 0.2628], ["H", 0.1667, 0.1667, 0.2628], ["H", 0.3333, 0.5, 0.2628], ["H", 0.5, 0.8333, 0.2628], ["H", 0.5, 0.3333, 0.2628], ["H", 0.6667, 0.6667, 0.2628], ["H", 0.8333, 0.0, 0.2628], ["H", 0.6667, 0.1667, 0.2628], ["H", 0.8333, 0.5, 0.2628], ["H", 0.0, 0.8333, 0.2628], ["H", 0.0, 0.3333, 0.2628], ["O", 0.9145, 0.3216, 0.7066], ["O", 0.4854, 0.7006, 0.8657], ["O", 0.5244, 0.3895, 0.9105], ["Ti", 0.6785, 0.835, 0.6896], ["O", 0.5159, 0.9439, 0.8182], ["O", 0.8008, 0.0239, 0.9055], ["Ta", 0.6511, 0.6628, 0.8223], ["O", 0.3489, 0.2849, 0.8146], ["O", 0.036, 0.774, 0.711], ["Ti", 0.8117, 0.3884, 0.9354], ["O", 0.2, 0.3226, 0.7572], ["Ti", 0.6647, 0.4167, 0.766], ["O", 0.6905, 0.5631, 0.7939], ["O", 0.5781, 0.0319, 0.7571], ["Ti", 0.9025, 0.0506, 0.7758], ["O", 0.1247, 0.026, 0.6951], ["O", 0.0666, 0.0915, 0.7989], ["O", 0.1816, 0.3263, 0.6482], ["O", 0.8247, 0.1296, 0.8004], ["Ti", 0.4087, 0.7704, 0.8334], ["O", 0.5097, 0.6654, 0.6992], ["O", 0.6728, 0.8431, 0.6492], ["O", 0.8316, 0.866, 0.7614], ["O", 0.7417, 0.2207, 0.9133], ["O", 0.2924, 0.9647, 0.9136], ["O", 0.2041, 0.6684, 0.9162], ["Ti", 0.8768, 0.7414, 0.7401], ["O", 0.2125, 0.1739, 0.9152], ["Ti", 0.3292, 0.8379, 0.936], ["O", 0.8195, 0.847, 0.83], ["O", 0.5921, 0.5335, 0.8543], ["O", 0.6454, 0.3049, 0.8108], ["O", 0.9677, 0.4758, 0.8058], ["O", 0.4893, 0.4974, 0.6477], ["O", 0.4689, 0.3123, 0.7583], ["O", 0.0078, 0.8611, 0.913], ["Ti", 0.7274, 0.1525, 0.731], ["O", 0.1763, 0.359, 0.9634], ["Ti", 0.2049, 0.1794, 0.6707], ["Ti", 0.458, 0.2031, 0.8245], ["O", 0.8104, 0.1565, 0.9643], ["O", 0.8326, 0.1793, 0.6484], ["O", 0.9701, 0.4764, 0.6493], ["O", 0.3179, 0.6633, 0.9635], ["O", 0.9938, 0.4795, 0.961], ["O", 0.1843, 0.0474, 0.751], ["O", 0.3461, 0.1617, 0.6476], ["O", 0.7382, 0.5556, 0.7364], ["O", 0.5003, 0.0084, 0.6481], ["O", 0.662, 0.3162, 0.6484], ["Ti", 0.4192, 0.9358, 0.7807], ["O", 0.6561, 0.2186, 0.6987], ["O", 0.7588, 0.315, 0.7601], ["O", 0.2772, 0.8498, 0.751], ["Ti", 0.8159, 0.2935, 0.8111], ["O", 0.3292, 0.6361, 0.649], ["Ta", 0.3626, 0.5162, 0.6768], ["Ti", 0.8341, 0.3214, 0.6707], ["O", 0.499, 0.8842, 0.9159], ["O", 0.3312, 0.1684, 0.9632], ["O", 0.6715, 0.8576, 0.9628], ["O", 0.2953, 0.8114, 0.8595], ["O", 0.8527, 0.6943, 0.6485], ["O", 0.0958, 0.5253, 0.752], ["O", 0.4825, 0.4795, 0.9643], ["Ti", 0.3838, 0.3388, 0.9342], ["O", 0.0345, 0.3668, 0.9065], ["O", 0.6789, 0.3424, 0.9642], ["O", 0.501, 0.681, 0.8083], ["O", 0.9893, 0.7185, 0.7696], ["O", 0.3675, 0.0687, 0.7944], ["Ti", 0.9998, 0.0062, 0.8373], ["O", 0.014, 0.0055, 0.6475], ["O", 0.0201, 0.0093, 0.964], ["O", 0.1209, 0.9527, 0.8504], ["Ta", 0.6733, 0.0014, 0.9373], ["O", 0.144, 0.8379, 0.6495], ["Ti", 0.1543, 0.0159, 0.9363], ["Ti", 0.2122, 0.9353, 0.7245], ["O", 0.3727, 0.0341, 0.7008], ["O", 0.9181, 0.1674, 0.745], ["Ta", 0.8907, 0.2069, 0.885], ["Ti", 0.0908, 0.6328, 0.7821], ["Ti", 0.9961, 0.8387, 0.6724], ["O", 0.4242, 0.1181, 0.8602], ["O", 0.3335, 0.3241, 0.6926], ["Ti", 0.2691, 0.9521, 0.8725], ["O", 0.8303, 0.813, 0.7007], ["O", 0.9945, 0.1401, 0.8613], ["O", 0.8241, 0.2643, 0.8522], ["O", 0.2016, 0.467, 0.7026], ["Ta", 0.1878, 0.4997, 0.9333], ["Ti", 0.0797, 0.3738, 0.7325], ["Ti", 0.8443, 0.7023, 0.9236], ["O", 0.2734, 0.7325, 0.8009], ["Ta", 0.2776, 0.2193, 0.7743], ["O", 0.6968, 0.9926, 0.708], ["Ti", 0.4973, 0.1395, 0.6726], ["Ti", 0.5244, 0.586, 0.8883], ["O", 0.5027, 0.9941, 0.9639], ["O", 0.8438, 0.5358, 0.9119], ["O", 0.1879, 0.8525, 0.9635], ["O", 0.6872, 0.706, 0.9077], ["O", 0.8353, 0.6757, 0.9636], ["O", 0.3413, 0.4903, 0.9135]]}, "definitions": "The barrier for holes is the channel's valence edge less the insulator's, and that for electrons is the insulator's conduction edge less the channel's. By our own rule, the glass's valence edge passes over one filled level for every 20 anions, which in oxides usually puts it 0.2 to 0.7 eV under the highest, and with nitrogen can put it further. Its conduction edge passes over up to as many empty levels that are spread over fewer than ten atoms.", "run_times": ["r²SCAN and HSE06 on the channel's crystal (8 atoms): 8 s on 16 vCPUs (Intel Xeon).", "melt, quench and vibrations of the glass with PET-MAD, 6 runs (93 atoms): 1,829 to 2,070 s each on 4 vCPUs (AMD EPYC).", "r²SCAN relaxation of the glass in the DFT code, 6 runs (93 atoms): 192 to 493 s each on 16 vCPUs (AMD EPYC, Intel Xeon).", "levels of the glass in the DFT code, once with HSE06 and twice with dielectric-dependent PBE0, 6 runs (93 atoms): 245 to 669 s each on 16 vCPUs (AMD EPYC, Intel Xeon).", "melt and quench of the insulator on the channel with PET-MAD, 10 runs (273 atoms): 1,350 to 2,821 s each on 16 vCPUs (AMD EPYC).", "r²SCAN relaxation of the stack in the DFT code, 10 runs (369 atoms): 240 to 764 s each on 16 vCPUs (Intel Xeon)."]}